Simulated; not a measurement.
{"molecule": "Ru(OAc)2", "what": "The cross section and rate for the ionisation of bis(acetato)ruthenium by electrons, with its polarisability, in the gas", "formula": "C4H6O4Ru", "ligands": {"OAc": "acetato"}, "about": "Each species is calculated as one molecule in vacuum, in its lowest form found. Molecules are chosen to fill series, and some have never been made.", "series": ["The ions of M(OAc)2, in the gas", "The ions of RuX2, in the gas", "The ions of Ru(OAc)ₙ, in the gas"], "method": {"structure": "The lowest form found of the neutral, a triplet, from starts that the learned potential OrbMol-v2 proposed. It was relaxed in ωB97X-D3(BJ), in PySCF.", "cross_section": "The binary-encounter-Bethe (BEB) model of Kim and Rudd (Phys. Rev. A 50, 3954), a formula with no fitted constant, on the binding and kinetic energies of Hartree–Fock orbitals from PySCF 2.15.1. Those are in def2-TZVP. The level with the largest share (98%) of the orbital that ωB97X-D3(BJ)'s ion lacks is moved to ωB97M-V's vertical ionisation energy, as is any that lies above that, and the others keep Hartree–Fock's energies, which are often too deep. The rates depend strongly on those levels, so they're rougher than the peak. It's the total over all the ions that a collision gives, but leaves out excitation followed by autoionisation. Orbitals of like energies are listed together. Atoms beyond Ne have that basis uncontracted, and SBKJC core potentials, after Huo and Kim (Chem. Phys. Lett. 319, 576). Ionisation from those cores is left out.", "on_G₀W₀'s_levels": "The same sum, on ωB97X-D3(BJ)'s orbitals in that basis, with their binding energies from PySCF's G₀W₀ (density-fitted, by analytic continuation), and with no level moved. Each estimates a band of the photoelectron spectrum, without spin–orbit coupling, though beyond about 20 eV a real band often breaks up into satellites. Levels that DFT puts deeper than 40 eV only keep DFT's energies, and are marked so. A level's make-up is Löwdin's, in the free atoms' orbitals. Each spin has levels of its own, which only roughly stand for the ion's multiplets.", "dipole_and_polarisability": "ωB97M-V without its VV10 term, in PySCF, with all electrons in x2c-TZVPPall and diffuse functions. The polarisability is the electronic part alone, from the dipole in small static fields."}, "checks_against_measurements": ["On 1 measured peak cross section of a transition metal's compound, BEB on Hartree–Fock's levels is off by 0.30 Å² (2.0%), but that is too few to judge. BEB on G₀W₀'s levels is off by 9.7%.", "The rates, and the cross sections away from the peak, aren't checked.", "On 23 measured first photoelectron bands of transition metals' compounds (mostly closed shells), G₀W₀ is off by a mean of 0.25 eV (2.6%) and at most 0.7 eV, which passes the limit of 5% that was set beforehand. Their deeper levels aren't checked.", "On 16 measured polarisabilities (of hydrides, halides, three metallocenes and OsO4), ωB97M-V is off by a mean of 0.31 Å³ (3.6%), which passes the limit of 6% that was set beforehand, as do its trends. It had no case like this one, so this counts as unchecked."], "vertical_ionisation_energy_eV": {"ωB97M-V": 8.23, "PBE0-D3(BJ)": 8.01, "r²SCAN-D4": 7.8, "B2GP-PLYP-D3(BJ)": 8.08}, "Hartree–Fock_orbitals_[binding_eV,kinetic_eV,electrons]": [[10.6, 72.8, 1, "moved to the ionisation energy"], [11.2, 73.1, 1], [11.4, 61.9, 1], [11.6, 71.9, 2], [12.5, 74.6, 1], [12.6, 63.4, 5], [13.0, 59.8, 2], [13.7, 65.4, 2], [13.9, 54.7, 1], [14.4, 63.5, 1], [14.5, 56.6, 1], [15.2, 35.3, 3], [15.5, 33.6, 5], [17.6, 38.1, 3], [17.9, 40.4, 1], [18.3, 47.6, 2], [18.3, 54.9, 2], [18.7, 54.5, 2], [18.9, 48.8, 2], [20.9, 59.9, 4], [27.7, 38.9, 4], [35.9, 77.3, 4], [39.3, 67.4, 4], [58.2, 60.7, 2], [59.0, 59.6, 1], [62.6, 60.0, 3], [86.3, 37.4, 1], [89.6, 37.2, 1], [307.9, 436.0, 8], [559.3, 794.4, 8]], "BEB_cross_section_Å²": {"10 eV": 0.105, "12 eV": 0.284, "15 eV": 1.34, "20 eV": 4.56, "30 eV": 10.3, "50 eV": 15.9, "70 eV": 17.7, "100 eV": 18.1, "200 eV": 15.4, "500 eV": 9.58, "1000 eV": 5.94}, "its_peak": {"eV": 92, "Å²": 18.1}, "BEB_rate_coefficient_for_Maxwellian_electrons_m³_per_s": {"kT = 2 eV": {"value": 2.5e-16, "with_the_methods'_highest_and_lowest_ionisation_energies": [2.5e-16, 2.8e-16]}, "kT = 3 eV": {"value": 2.2e-15, "with_the_methods'_highest_and_lowest_ionisation_energies": [2.2e-15, 2.3e-15]}, "kT = 5 eV": {"value": 1.7e-14, "with_the_methods'_highest_and_lowest_ionisation_energies": [1.7e-14, 1.7e-14]}, "kT = 10 eV": {"value": 1e-13, "with_the_methods'_highest_and_lowest_ionisation_energies": [1e-13, 1e-13]}}, "on_G₀W₀'s_levels": {"G₀W₀_levels_[binding_eV,kinetic_eV,electrons,make-up]": [[8.3, 70.5, 1, "88% Ru 4d"], [8.6, 70.8, 1, "96% Ru 4d"], [9.1, 69.8, 1, "83% Ru 4d"], [9.2, 62.7, 1, "70% Ru 4d"], [9.6, 73.4, 2, "78% Ru 4d"], [10.9, 69.0, 2, "97% O 2p"], [11.3, 64.6, 2, "99% O 2p"], [11.5, 62.5, 3, "81% O 2p"], [12.1, 65.6, 3, "75% O 2p, 21% Ru 4d"], [12.5, 56.7, 1, "58% O 2p, 25% C 2p"], [12.8, 57.8, 1, "45% O 2p, 28% C 2p"], [14.2, 36.3, 4, "44% C 2p, 27% H 1s"], [14.6, 35.5, 4, "49% C 2p, 31% H 1s"], [16.2, 37.6, 4, "48% C 2p, 36% O 2p"], [16.4, 52.1, 5, "50% O 2p, 28% C 2p"], [16.8, 53.7, 3, "52% O 2p, 20% C 2p"], [18.5, 58.7, 4, "37% O 2p"], [24.4, 39.6, 4, "48% C 2s, 24% H 1s"], [30.2, 78.8, 4, "68% O 2s, 26% C 2p"], [33.4, 67.9, 4, "53% O 2s, 25% C 2s"], [52.4, 60.4, 3, "99% Ru 4p", "DFT's"], [54.2, 60.4, 3, "99% Ru 4p", "DFT's"], [76.0, 37.5, 1, "98% Ru 4s", "DFT's"], [77.6, 37.5, 1, "98% Ru 4s", "DFT's"], [281.7, 435.5, 8, "99% C 1s", "DFT's"], [523.2, 793.8, 8, "100% O 1s", "DFT's"]], "BEB_cross_section_Å²": {"10 eV": 0.291, "12 eV": 1.05, "15 eV": 3.02, "20 eV": 7.38, "30 eV": 14.0, "50 eV": 20.0, "70 eV": 21.8, "100 eV": 21.9, "200 eV": 18.3, "500 eV": 11.2, "1000 eV": 6.9}, "its_peak": {"eV": 84, "Å²": 22.1}, "BEB_rate_coefficient_for_Maxwellian_electrons_m³_per_s": {"kT = 2 eV": 5.9e-16, "kT = 3 eV": 4.4e-15, "kT = 5 eV": 2.8e-14, "kT = 10 eV": 1.4e-13}, "agreement": "Its first level, at 8.29 eV, is 1% above ωB97M-V's vertical ionisation energy without its spin–orbit shift. Its peak is 22% above that on Hartree–Fock's levels, and its rate at kT = 3 eV is 99% above theirs."}, "in_ωB97M-V": {"dipole_moment_D": 0.15, "mean_polarisability_Å³": 14.0}, "atoms_in_ωB97X-D3(BJ)_Å": "Ru 0.000 0.000 0.000; O 0.625 -1.509 1.289; C -0.481 -1.448 1.919; C -0.757 -2.306 3.115; O -1.326 -0.597 1.489; H -1.838 -2.385 3.287; H -0.306 -3.298 2.979; H -0.291 -1.837 3.996; O 1.323 0.592 -1.493; C 0.482 1.449 -1.917; C 0.793 2.358 -3.067; O -0.625 1.508 -1.291; H 1.313 3.247 -2.676; H 1.460 1.854 -3.778; H -0.134 2.683 -3.557", "run_times": ["ωB97X-D3(BJ) relaxations of a neutral species, with its vibrations, and its single points in four functionals and with spin–orbit coupling, and its ions at that structure, its Hartree–Fock orbitals and its dipole in small fields, in PySCF (15 atoms): 2,613 s on 8 vCPUs (AMD EPYC).", "ωB97X-D3(BJ) single points of a neutral and its cation, with the neutral's Hartree–Fock orbitals and G0W0 levels, in PySCF (15 atoms): 259 s on 8 vCPUs (Intel Xeon)."]}